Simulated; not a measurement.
{"formula": "CaNp2Cl8", "space_group": "C2/m", "property": "relaxed structure and formation energy", "method": {"name": "r²SCAN+rVV10", "program": "dft", "known_error": "On compounds of Pa to Cm in our tests, with or without rVV10, it missed over 50 measured formation enthalpies by 0.07 to 0.08 eV per atom and 147 volumes by 2.2% on average."}, "notes": ["A learned potential took the relaxation's first steps, and DFT finished it. No distortion of lower symmetry was looked for, except any that an order of spins or orbitals brings, so the crystal may be unstable against one.", "The values with spin–orbit coupling rest on a further run, with no atom moved and the spins started along c. All the others leave it out. With Pa to Cm we haven't tested the coupling's effect on the formation energy against measurement, and it can differ much between functionals and between programs.", "The hull is built from a list of measured and predicted phases of these elements, in the same method. Most of those were relaxed by a learned potential and then loosely by DFT, which in a few left the potential's cell as it was.", "In our tests the cohesive energies of Th to Cm missed by up to 1 eV per atom.", "A label such as Cl1 counts that element's sites, in the structure's order.", "The formation energy is relative to fcc Ca, α-Np and Cl₂ molecules.", "Our list of phases has no other structure of this formula, so none was compared.", "A partly filled 5f shell has several states in r²SCAN, and a calculation can end in one that is up to 0.1 eV per atom above the lowest, with another gap and another ranking of the magnetic orders.", "The moments on neptunium are the spins alone, without the orbital moment, which opposes the spin and is usually as large or larger. The real moments on neptunium, and their order, may be quite different, or they may vanish.", "Neptunium has no stable isotope, so this crystal is radioactive.", "Its gap is called direct or indirect in the zone of the magnetic cell, which is twice as large as the crystal's primitive cell and folds its bands. r²SCAN puts the filled 5f levels of neptunium too high and the empty ones too low, so the real gap may be much wider than r²SCAN's, as it was by 1.5 to 2 eV in our tests of three dioxides.", "With spin–orbit coupling a gap in r²SCAN+rVV10 is usually too narrow, so it needn't be nearer the real one than the gap without.", "r²SCAN+rVV10 can choose the wrong magnetic order, or give one to a crystal that really has none."], "structure": {"cell": {"a": 20.014, "b": 4.049, "c": 7.155, "beta": 90.69}, "sites": [["Ca", "2a", 0, 0, 0], ["Np", "4i", 0.34, 0, 0.6698], ["Cl", "4i", 0.1079, 0, 0.5437], ["Cl", "4i", 0.1378, 0, 0.0436], ["Cl", "4i", 0.2646, 0, 0.3159], ["Cl", "4i", 0.4831, 0, 0.7531]], "relaxed_in": "r²SCAN+rVV10", "before_relaxation": {"source": "a calculated one from the Alexandria database", "space_group": "C2/m", "cell": {"a": 21.459, "b": 3.995, "c": 7.919, "beta": 98.76}, "sites": [["Ca", "2a", 0, 0, 0], ["Np", "4i", 0.3426, 0, 0.6571], ["Cl", "4i", 0.115, 0, 0.5315], ["Cl", "4i", 0.1302, 0, 0.0733], ["Cl", "4i", 0.2551, 0, 0.3347], ["Cl", "4i", 0.4815, 0, 0.7635]]}}, "values": {"formation_energy_eV_per_atom": -2.557, "energy_above_hull_meV_per_atom": 51, "cohesive_energy_eV_per_atom": 4.61, "band_gap_eV": 1.84, "gap_is_direct": false, "least_direct_gap_eV": 1.88, "density_g_per_cm3": 4.57, "volume_Å3_per_atom": 26.35, "magnetic_order": "antiferromagnetic", "kind_of_order_is_decided_in_this_method": true, "net_moment_μB_per_formula_unit": 0.0, "formation_energy_with_spin_orbit_eV_per_atom": -2.512, "band_gap_with_spin_orbit_eV": 1.66, "dimensions_of_bonding": 2, "is_polar": false, "nearest_neighbours_Å": {"Ca–Cl": 2.71, "Np–Cl": 2.75}, "neighbours": {"Ca": "6 Cl (4 at 2.71 and 2 at 2.77 Å) [CaCl₆ octahedron, angles 79 to 101°]", "Np": "8 Cl at 2.75 to 2.93 Å", "Cl1": "2 Np at 2.75 Å (95° apart)", "Cl2": "1 Ca at 2.77 Å and 2 Np at 2.91 Å", "Cl3": "3 Np (2 at 2.92 and 1 at 2.93 Å)", "Cl4": "2 Ca at 2.71 Å and 1 Np at 2.92 Å"}, "lowest_mixture_of_other_formulas": [{"formula": "NpCl3", "space_group": "P6_3/m", "share_of_atoms": 0.727, "formation_energy_eV_per_atom": -2.533, "structure_is_from": "the Materials Project"}, {"formula": "CaCl2", "space_group": "Pbca", "share_of_atoms": 0.273, "formation_energy_eV_per_atom": -2.808, "structure_is_by_analogy": true}], "energy_above_that_mixture_meV_per_atom": 51}, "notes_on_the_results": {"notes": ["Through its 6 Cl, Ca shares edges with 2 Ca and 4 Np. Through its 8 Cl, Np shares faces with 2 Np, and edges with 2 Ca and 2 Np.", "The strongest bonds, judged by their lengths, form layers, and the shortest contact between those is Cl–Cl at 3.56 Å.", "The CaCl₂ in the mixture lies 10 meV per atom below a measured form, which is in space group Pnnm (COD 1011280)."]}, "run_times": {"relaxation_and_ground_state": ["The learned potential PET-OMat, first guess at the structure, which DFT may not use (11 atoms): 11 s on 4 vCPUs (AMD EPYC).", "r²SCAN+rVV10 single point, 11 runs (spin-polarised): from 45 s (11 atoms, 25 k-points, light settings) to 2.3 min (11 atoms, 36 k-points) on 4 vCPUs (Intel Xeon), summing to 14 min.", "r²SCAN+rVV10 single point, 16 runs (spin-polarised, light settings): from 25 s (11 atoms, 80 k-points) to 5.6 min (44 atoms, 12 k-points) on 16 vCPUs (Intel Xeon), summing to 18 min.", "r²SCAN+rVV10 relaxation, 5 runs (spin-polarised): from 74 s (11 atoms, 36 k-points, 2 steps) to 5.4 min (22 atoms, 18 k-points, 9 steps) on 16 vCPUs (Intel Xeon), summing to 16 min.", "r²SCAN+rVV10 single point with band energies, 4 runs (22 atoms, spin-polarised): from 59 s (15 k-points, bands at 14 k-points) to 3.8 min (72 k-points, bands at 31 k-points) on 16 vCPUs (Intel Xeon), summing to 10 min.", "r²SCAN+rVV10+SOC single point with band energies, 2 runs (22 atoms, 15 k-points): 7.5 min (bands at 14 k-points) and 37 min (with a search for the band edges over many further k-points) on 16 vCPUs (Intel Xeon).", "Together these used 25 vCPU-hours."]}}